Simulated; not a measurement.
{"material": "amorphous SiO₂/largely crystalline HfO₂ with an oxide layer of 50% Li and 50% Sn, at 3.6×10¹⁴ cations/cm²", "family": "thinner and thicker dipole layers between amorphous silica and largely crystalline hafnia", "design": {"dopant": "Sn", "codopant": "Li", "share": 50, "cations": 4}, "added_cations_1e14_per_cm2": {"Li": 1.81, "Sn": 1.81}, "method": "Learned potentials made this structure. NEP89 quenched the two films, and PET-MAD relaxed them, and then, with every mass set to 25 u, melted the middle of the stack at 5000 K, held it at 3200 K for 4.5 ps, cooled it to 1400 K in 9 ps and then to 100 K, and relaxed it. r²SCAN at 500 eV (PAW, Γ point, dipole correction) then relaxed it for up to 12 steps, towards 0.12 eV/Å. Atoms tagged 0 stayed where the potentials put them, and those tagged 2 moved as one body. The undoped stacks' and crystalline oxides' values were calculated beforehand in the DFT code, with the same PAW files. A threshold shift is the vacuum step of a blank, which is the same stack with a layer of HfO₂, less this stack's. The blank's layer has as many cations as this one. What HSE06 adds to the blank is taken from a blank with eight. No cell was tested for whether bonds still join the silica to the hafnia.", "check_against_measurements": "At this dose the method failed its check. With La, Al and Y, mean shifts from the blank were 0.165 V off, where predicting no shift gives 0.166, though the three came out in the measured order. From the stack with no layer, which wasn't the check's zero, they were 0.05 V off. The measured values were interpolated or scaled from other doses, and the other elements and quantities are unchecked at this one. No measured shift was compared for Li. No measured shift was compared for Sn.", "limits": "There is no silicon channel, gate metal or fixed charge, and the layer was put at the interface by hand. The potentials have no explicit long-range electrostatics. PET-MAD's energies favour large dipoles more than r²SCAN's do, so it probably exaggerates differences between layers. The slab's free faces can set its gap. The melt's height is fixed by an assumed volume for each oxide, which the added thickness mostly repeats.", "note": "This is one small glass. Its step scatters from glass to glass by 0.6 to 1.2 V, depending on the layer, so only the mean of many is a prediction. A state's shares are as the DFT code divides it among the atoms, and another division would give other shares.", "zero_of_the_shifts": "The blank only adds HfO₂ to HfO₂, which should shift nothing, yet its vacuum step lies 0.21 ± 0.05 V from that of the stack with no layer, for an unknown cause. So the zero of these shifts is unsure by about that much, and those from the blank were mostly more negative than the measured ones.", "threshold_shift_of_all_cells_V": {"mean": -0.306, "standard_error": 0.077, "cells": 124, "mean_from_the_stack_with_no_layer": -0.094}, "r2SCAN": {"vacuum_step_hafnia_less_silica_eV": -1.054, "slab_gap_eV": 3.167, "highest_filled_state_shares": {"Si": 0.0, "O": 0.95, "Hf": 0.05, "Sn": 0.0, "Li": 0.01}, "lowest_empty_state_shares": {"Si": 0.03, "O": 0.52, "Hf": 0.09, "Sn": 0.36, "Li": 0.0}, "threshold_shift_V": -0.753, "largest_force_left_eV_per_angstrom": 0.072, "dopants": {"Li": {"effective_coordination_number": 3.08, "oxygen_bond_angstrom": 2.009, "share_of_its_oxygens_on_Si": 0.38, "share_of_its_oxygens_on_Hf": 0.88}, "Sn": {"effective_coordination_number": 5.12, "oxygen_bond_angstrom": 2.046, "share_of_its_oxygens_on_Si": 0.27, "share_of_its_oxygens_on_Hf": 0.82}}, "Si_O_Si_bridges": 45, "oxygens_on_one_Si": 6, "O_O_bonds": 0}, "structure_from_the_learned_potentials": {"cell_angstrom": [10.5, 10.5, 27.0], "elements": "Si O O Si O O Si O O O O O O O O O O O Si Si O Si O O O O Si Si O O Si O O Si Si O Si O Si Si O O O O Si Si O O O O O O O Si Si O O O Si Si Si O O Si O O O Si O O O Si O Hf Hf O Hf O O O Hf O O Hf O O O O O O Hf Hf Hf O O O O Hf O Hf Hf O O Hf Hf O O Hf O Hf Hf O Hf O Hf O Hf O O O O O Hf O O Hf O O O Hf O O O O O O O O O O O Hf O Hf Sn O O O O O Li Sn Li", "tags": "110110010111001001101111011001000100010100000111100100100011011010001010111222122112212221121211222211121221122221121111221122121121211221221112111111111", "positions_angstrom": [[4.258, 9.913, 11.214], [3.568, 6.788, 9.475], [6.627, 9.704, 5.165], [9.795, 0.918, 10.879], [7.78, 6.401, 11.967], [6.718, 4.893, 7.359], [4.509, 2.993, 8.072], [5.895, 2.897, 8.89], [7.6, 8.615, 7.457], [4.358, 2.659, 12.135], [5.232, 5.963, 11.371], [7.032, 9.63, 9.775], [5.556, 5.339, 5.022], [1.045, 4.351, 5.683], [4.203, 9.806, 9.613], [8.348, 3.036, 8.022], [1.243, 9.675, 5.296], [7.346, 4.698, 10.003], [1.03, 6.245, 10.922], [0.204, 8.68, 6.073], [4.032, 8.356, 11.672], [7.25, 10.246, 11.254], [3.064, 0.424, 11.651], [0.992, 7.63, 10.032], [4.457, 6.346, 7.142], [8.16, 1.07, 10.967], [3.891, 6.845, 11.056], [7.862, 9.688, 6.242], [9.864, 2.401, 5.986], [0.841, 4.848, 10.09], [4.021, 10.445, 8.182], [7.293, 3.114, 5.574], [2.915, 6.08, 5.049], [0.982, 3.259, 9.661], [3.371, 5.82, 8.204], [4.822, 3.277, 6.493], [7.117, 3.914, 8.603], [10.334, 10.16, 9.948], [1.555, 5.878, 5.938], [6.773, 6.025, 10.762], [3.652, 4.265, 8.622], [3.831, 10.454, 5.061], [1.917, 5.953, 7.52], [3.85, 1.557, 8.271], [6.113, 4.17, 6.02], [2.908, 2.065, 11.738], [6.633, 7.113, 9.564], [10.428, 6.377, 12.087], [5.694, 10.492, 11.786], [1.891, 1.73, 5.914], [5.171, 9.845, 7.2], [2.339, 2.659, 10.337], [8.015, 0.734, 6.731], [0.844, 2.901, 6.419], [9.066, 6.34, 12.972], [9.223, 9.119, 5.564], [2.683, 10.059, 7.346], [0.941, 3.118, 8.032], [10.476, 8.683, 9.262], [7.561, 8.316, 9.026], [2.395, 0.167, 5.86], [2.528, 6.135, 11.691], [8.105, 9.286, 12.215], [8.362, 2.306, 6.552], [1.885, 2.641, 12.897], [4.749, 7.971, 5.143], [0.517, 7.113, 5.681], [4.431, 6.442, 5.527], [9.069, 7.907, 9.437], [0.293, 8.938, 7.68], [10.301, 2.339, 10.288], [5.069, 9.499, 5.601], [6.961, 2.947, 14.236], [5.073, 2.347, 14.01], [2.971, 9.664, 15.255], [3.66, 9.104, 20.159], [4.778, 7.356, 20.447], [6.143, 0.353, 21.92], [10.468, 5.856, 16.083], [3.659, 5.609, 20.159], [4.776, 0.355, 20.445], [8.972, 5.02, 13.867], [10.333, 0.628, 12.384], [7.441, 9.098, 21.548], [3.66, 2.107, 20.157], [7.295, 7.586, 17.332], [8.911, 5.602, 20.159], [6.187, 2.099, 19.961], [8.586, 0.349, 21.97], [4.976, 0.354, 18.369], [9.067, 7.174, 16.297], [2.193, 9.103, 21.552], [0.812, 5.553, 17.843], [3.336, 3.856, 21.971], [7.964, 2.437, 16.94], [2.156, 2.54, 16.326], [8.585, 3.847, 21.969], [4.775, 3.857, 20.445], [8.59, 7.35, 21.976], [7.438, 2.098, 21.546], [6.234, 1.884, 17.838], [3.966, 3.876, 14.506], [7.866, 5.218, 16.53], [2.19, 2.105, 21.547], [1.403, 1.786, 14.639], [0.894, 3.855, 21.921], [8.912, 9.098, 20.158], [5.945, 9.117, 17.804], [2.672, 5.146, 17.166], [10.03, 7.35, 20.451], [10.026, 3.85, 20.446], [0.941, 9.094, 19.968], [7.441, 5.599, 21.548], [2.195, 10.068, 16.964], [3.567, 7.025, 16.664], [3.342, 7.357, 21.978], [9.025, 0.668, 16.571], [10.019, 7.25, 18.268], [7.339, 0.059, 17.504], [9.843, 9.048, 16.405], [6.189, 9.096, 19.964], [6.148, 7.35, 21.921], [0.78, 9.072, 17.871], [0.997, 10.286, 14.524], [6.144, 3.853, 21.919], [2.19, 5.605, 21.551], [3.554, 0.904, 14.385], [0.937, 2.099, 19.963], [10.41, 3.9, 18.354], [8.451, 3.681, 15.256], [6.188, 5.6, 19.963], [2.736, 7.714, 15.013], [0.938, 5.599, 19.965], [5.226, 3.812, 18.228], [4.655, 8.902, 16.284], [3.336, 0.356, 21.97], [8.91, 2.098, 20.155], [5.03, 5.601, 16.311], [0.899, 7.35, 21.926], [0.895, 0.355, 21.921], [5.157, 2.186, 16.185], [6.348, 5.737, 17.757], [2.051, 7.456, 17.878], [10.026, 0.349, 20.446], [9.546, 9.704, 13.591], [10.017, 2.25, 15.316], [9.186, 7.628, 14.072], [10.259, 0.396, 18.232], [4.953, 7.291, 18.336], [8.345, 0.053, 14.836], [0.934, 2.252, 18.071], [3.83, 3.703, 16.51], [2.998, 4.478, 13.022]]}, "structure_after_r2SCAN": {"cell_angstrom": [10.5, 10.5, 27.0], "elements": "Si O O Si O O Si O O O O O O O O O O O Si Si O Si O O O O Si Si O O Si O O Si Si O Si O Si Si O O O O Si Si O O O O O O O Si Si O O O Si Si Si O O Si O O O Si O O O Si O Hf Hf O Hf O O O Hf O O Hf O O O O O O Hf Hf Hf O O O O Hf O Hf Hf O O Hf Hf O O Hf O Hf Hf O Hf O Hf O Hf O O O O O Hf O O Hf O O O Hf O O O O O O O O O O O Hf O Hf Sn O O O O O Li Sn Li", "tags": "110110010111001001101111011001000100010100000111100100100011011010001010111222122112212221121211222211121221122221121111221122121121211221221112111111111", "positions_angstrom": [[4.216, 9.878, 11.185], [3.537, 6.802, 9.462], [6.627, 9.704, 5.165], [9.736, 0.922, 10.872], [7.702, 6.414, 11.936], [6.718, 4.893, 7.359], [4.509, 2.993, 8.072], [5.895, 2.898, 8.886], [7.6, 8.615, 7.457], [4.288, 2.597, 12.034], [5.177, 5.939, 11.335], [6.992, 9.648, 9.732], [5.556, 5.339, 5.022], [1.045, 4.351, 5.683], [4.205, 9.759, 9.588], [8.348, 3.036, 8.022], [1.243, 9.675, 5.296], [7.333, 4.712, 9.99], [0.979, 6.23, 10.894], [0.204, 8.68, 6.073], [3.976, 8.332, 11.667], [7.208, 10.237, 11.219], [2.987, 0.371, 11.549], [0.957, 7.633, 10.03], [4.457, 6.346, 7.142], [8.101, 1.072, 10.949], [3.838, 6.827, 11.044], [7.862, 9.688, 6.242], [9.864, 2.401, 5.986], [0.798, 4.839, 10.059], [4.021, 10.445, 8.182], [7.293, 3.114, 5.574], [2.915, 6.08, 5.049], [0.926, 3.248, 9.648], [3.371, 5.82, 8.204], [4.822, 3.277, 6.493], [7.117, 3.914, 8.603], [10.292, 10.172, 9.931], [1.555, 5.878, 5.938], [6.717, 6.025, 10.733], [3.652, 4.265, 8.622], [3.831, 10.454, 5.061], [1.917, 5.953, 7.52], [3.85, 1.557, 8.271], [6.113, 4.17, 6.02], [2.839, 2.008, 11.654], [6.586, 7.123, 9.545], [10.36, 6.336, 12.039], [5.648, 10.454, 11.77], [1.891, 1.73, 5.914], [5.171, 9.845, 7.2], [2.288, 2.622, 10.264], [8.015, 0.734, 6.731], [0.844, 2.901, 6.419], [8.993, 6.258, 12.913], [9.223, 9.119, 5.564], [2.683, 10.059, 7.346], [0.941, 3.118, 8.032], [10.445, 8.69, 9.259], [7.53, 8.319, 9.022], [2.395, 0.167, 5.86], [2.476, 6.108, 11.658], [8.074, 9.242, 12.13], [8.362, 2.306, 6.552], [1.799, 2.58, 12.792], [4.749, 7.971, 5.143], [0.517, 7.113, 5.681], [4.431, 6.442, 5.527], [9.038, 7.913, 9.44], [0.293, 8.938, 7.68], [10.241, 2.346, 10.284], [5.069, 9.499, 5.601], [6.86, 2.852, 14.154], [4.989, 2.206, 13.907], [2.843, 9.527, 15.105], [3.47, 8.968, 20.009], [4.587, 7.22, 20.297], [5.952, 0.217, 21.77], [10.252, 5.675, 15.957], [3.468, 5.473, 20.009], [4.585, 0.219, 20.295], [8.865, 4.898, 13.734], [10.24, 0.613, 12.382], [7.25, 8.962, 21.398], [3.47, 1.971, 20.007], [7.112, 7.457, 17.198], [8.72, 5.466, 20.009], [5.996, 1.963, 19.811], [8.394, 0.213, 21.82], [4.789, 0.212, 18.218], [8.892, 7.043, 16.198], [2.002, 8.967, 21.402], [0.644, 5.41, 17.694], [3.146, 3.72, 21.821], [7.788, 2.314, 16.818], [2.01, 2.409, 16.143], [8.394, 3.711, 21.819], [4.584, 3.721, 20.295], [8.399, 7.214, 21.826], [7.247, 1.962, 21.396], [6.055, 1.735, 17.701], [3.888, 3.746, 14.376], [7.686, 5.107, 16.402], [1.999, 1.969, 21.397], [1.251, 1.654, 14.472], [0.703, 3.719, 21.771], [8.721, 8.962, 20.008], [5.764, 8.986, 17.66], [2.488, 5.009, 16.976], [9.838, 7.214, 20.301], [9.834, 3.714, 20.296], [0.75, 8.958, 19.818], [7.25, 5.463, 21.398], [2.047, 9.932, 16.808], [3.392, 6.892, 16.508], [3.151, 7.221, 21.828], [8.844, 0.557, 16.465], [9.845, 7.115, 18.116], [7.163, -0.071, 17.376], [9.694, 8.927, 16.266], [5.998, 8.96, 19.814], [5.958, 7.214, 21.771], [0.626, 8.949, 17.715], [0.869, 10.122, 14.394], [5.953, 3.717, 21.769], [1.999, 5.469, 21.401], [3.42, 0.767, 14.228], [0.746, 1.963, 19.813], [10.219, 3.767, 18.196], [8.349, 3.58, 15.166], [5.997, 5.464, 19.813], [2.577, 7.583, 14.852], [0.747, 5.463, 19.815], [5.018, 3.672, 18.074], [4.504, 8.763, 16.122], [3.145, 0.22, 21.82], [8.719, 1.962, 20.005], [4.862, 5.482, 16.163], [0.708, 7.214, 21.776], [0.704, 0.219, 21.771], [5.002, 2.031, 16.046], [6.161, 5.618, 17.613], [1.872, 7.312, 17.722], [9.835, 0.213, 20.296], [9.466, 9.61, 13.548], [9.887, 2.114, 15.214], [9.084, 7.53, 14.009], [10.091, 0.261, 18.096], [4.762, 7.164, 18.184], [8.184, -0.052, 14.72], [0.748, 2.132, 17.912], [3.675, 3.568, 16.356], [2.992, 4.405, 12.897]]}, "run_times": ["melt and quench of 2 cells with the learned potential PET-MAD, 64 runs (153 atoms): 2,410 to 6,810 s each on 4 vCPUs (AMD EPYC, Intel Xeon).", "r²SCAN relaxation, 128 runs (153 atoms): 100 to 807 s each on 16 vCPUs (AMD EPYC, Intel Xeon).", "HSE06 single point, 4 runs (153 atoms): 536 to 932 s each on 16 vCPUs (AMD EPYC, Intel Xeon)."]}